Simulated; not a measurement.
{"formula": "La5Zn2Al", "space_group": "I4/mcm", "property": "plasma frequency and Fermi velocity", "method": {"name": "r²SCAN", "program": "The DFT code and BoltzTraP2 26.3.1", "known_error": "In our tests on 28 metals, its plasma frequencies missed the measured ones by 13% in the median and were mostly too high, most of all in the magnets Fe and FeSn, at 1.7 and 2.6 times the measured."}, "notes": ["BoltzTraP2 interpolated the bands from 1992 irreducible k-points. The sums over the Fermi surface are at 300 K, without spin–orbit coupling. The plasma frequency is Drude's, unscreened. All electrons are taken to have one mean free path λ, which isn't calculated. Correlations that make electrons heavier are left out.", "These are the figures of the magnetic order that is given, and can change much with that order."], "caution": "The crystal's structure or ground state is in some doubt; see the notes after the results.", "structure": {"cell": {"a": 8.607, "c": 12.844}, "sites": [["La", "4c", 0, 0, 0], ["La", "16l", 0.1602, 0.6602, 0.1497], ["Zn", "8h", 0.3651, 0.8651, 0], ["Al", "4a", 0, 0, 0.25]], "relaxed_in": "r²SCAN", "starting_structure": "a calculated one from the Alexandria database"}, "values": {"plasma_frequency_eV": 2.28, "rms_fermi_velocity_1e5_m_per_s": 2.36, "resistivity_times_mean_free_path_1e-16_ohm_m2": 24.4, "lowest_plasma_frequency_eV": 2.22, "highest_plasma_frequency_eV": 2.41, "resistivity_times_mean_free_path_along_best_axis_1e-16_ohm_m2": 22.3, "resistivity_times_mean_free_path_along_worst_axis_1e-16_ohm_m2": 25.5, "spin_polarisation_of_current_percent": 3}, "ground_state": {"method": "r²SCAN", "program": "dft", "energy_above_hull_meV_per_atom": 33, "magnetic_order": "ferromagnetic"}, "notes_on_the_results": {"notes": ["The plasma frequency is 2.22 eV in the ab plane and 2.41 along c, with a root mean square of 2.28.", "The resistivity times λ is 25.5 × 10⁻¹⁶ Ω m² in the ab plane and 22.3 along c, with a harmonic mean of 24.4.", "The mean plasma frequency is 1.64 eV for the majority spin and 1.59 eV for the minority spin, which add in squares. In these sums the two spins have 0.64 and 0.43 states per eV and atom, with root-mean-square velocities of 2.19 and 2.59 × 10⁵ m/s. With one relaxation time, the current's spin polarisation is 3%, in favour of the majority spin.", "The remaining notes are on the crystal's structure and ground state.", "DFT often gives a metal weak moments that the real one lacks, so this one's may not be real."]}, "run_times": {"this_property": ["r²SCAN single point with band energies, 13 runs (16 atoms, 200 k-points, spin-polarised): from 57 s (bands at 27 k-points) to 3.9 min (bands at 726 k-points) on 16 vCPUs (AMD EPYC), summing to 29 min.", "BoltzTraP2, band interpolation and Boltzmann transport, 6 runs (16 atoms, 24 bands): from 5 s (27 irreducible k-points) to 46 s (1,992 irreducible k-points) on 4 vCPUs (AMD EPYC), summing to 79 s.", "Together these used 7.9 vCPU-hours."]}}